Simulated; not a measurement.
{"formula": "ZnBe3O4", "space_group": "I-42m", "property": "lattice thermal conductivity", "of": {"temperature_K": 300}, "method": {"name": "the phonons' Boltzmann equation with three-phonon, four-phonon and isotope scattering, and wave-like tunnelling between branches, on forces from r²SCAN", "program": "The DFT code, phono3py 4.13 and FourPhonon 1.3, with our own scripts for the force constants", "known_error": "In our test of r²SCAN near 300 K on 44 crystals that are bonded in three dimensions, it lay typically 13% above single crystals' measured values and 50% above polycrystals', and one in ten was off by a factor of 2."}, "notes": ["Zn and Be are ordered here on sites with like surroundings, over which a real sample may mix them at random. The conductivity is the ordered model's. Scattering by disorder is left out, so the disordered alloy's may be several times lower, above all where it mixes unlike masses.", "The conductivity is a mean over directions, for the perfect lattice as it is at 0 K, whether or not that survives to this temperature.", "The force constants were fitted to the forces in 140 randomly displaced supercells, with Born charges found by perturbation theory with r²SCAN.", "The strongest bonds set the cubic forces' share, which says little of a loosely held atom.", "The carriers' medians are weighted by the heat that each mode carries, and that of the free path needn't be the product of the other two. These medians follow whichever modes still carry the heat, so more scattering can raise them.", "Branches are counted from the lowest at each wavevector.", "The phonons' mesh has 1,210 wavevectors, and a listed mode's share of the heat is that of all its equivalent wavevectors together. The modes nearest Γ also stand for the longer waves that the mesh misses, so their shares, and those of the lowest frequencies, depend on the mesh.", "Tunnelling between branches is in the conductivity, and is left out of the shares of the heat and of the medians.", "The grains' walls are taken to scatter every phonon. The values by axis within one grain include tunnelling.", "An element's sites are numbered in the order in which the structure lists them.", "Wavevectors q are in the reciprocal axes of the conventional cell.", "The remaining notes are on the crystal's structure and ground state.", "The gap in r²SCAN is typically 20 to 30% too narrow, by our tests."], "structure": {"cell": {"a": 4.021, "c": 7.839}, "sites": [["Zn", "2a", 0, 0, 0], ["Be", "2b", 0, 0, 0.5], ["Be", "4d", 0, 0.5, 0.25], ["O", "8i", 0.2209, 0.2209, 0.3631]], "relaxed_in": "r²SCAN", "starting_structure": "a calculated one from the Materials Project"}, "values": {"conductivity_W_per_m_K": 40, "conductivity_by_axis_W_per_m_K": {"a": 39, "b": 39, "c": 41}, "isotopically_pure_conductivity_W_per_m_K": 42, "conductivity_in_100_nm_grains_W_per_m_K": 19, "conductivity_by_axis_within_one_100_nm_grain_W_per_m_K": {"a": 19, "b": 19, "c": 18}, "frequency_below_which_heat_is_carried_in_100_nm_grains_cm-1": {"50%": 182, "90%": 492}, "percent_of_heat_by_the_lowest_three_branches_in_100_nm_grains": 50, "lattice_thermal_diffusivity_mm2_per_s": 13, "isochoric_heat_capacity_MJ_per_m3_K": 3.12, "heat_carriers": {"median_free_path_nm": 140, "median_speed_km_per_s": 4.7, "median_lifetime_ps": 29, "percent_of_heat_capacity_that_carries_half_the_heat": 0.9}, "frequency_below_which_heat_is_carried_cm-1": {"50%": 101, "90%": 423}, "percent_of_heat_by_frequency_cm-1": {"0 to 50": 14, "50 to 100": 35, "100 to 150": 21, "150 to 200": 4, "200 to 250": 0, "250 to 300": 2, "300 to 350": 4, "350 to 400": 7, "400 to 450": 5, "450 to 500": 4, "over 500": 5}, "percent_of_heat_by_branch": {"1": 31, "2": 22, "3": 22, "4": 2, "5": 2, "6": 7, "7 to 24": 15}, "modes_that_carry_the_most_heat": [{"branch": 3, "at": "q = (1/11, 0, 0)", "equivalent_wavevectors": 4, "frequency_cm-1": 65, "speed_km_per_s": 8.5, "lifetime_ps": 99, "percent_of_heat": 6.7}, {"branch": 3, "at": "q = (1/11, 0, 1/5)", "equivalent_wavevectors": 8, "frequency_cm-1": 104, "speed_km_per_s": 8.2, "lifetime_ps": 36, "percent_of_heat": 4.1}, {"branch": 1, "at": "q = (1/11, 0, 1/5)", "equivalent_wavevectors": 8, "frequency_cm-1": 46, "speed_km_per_s": 4.0, "lifetime_ps": 130, "percent_of_heat": 3.7}, {"branch": 2, "at": "q = (1/11, 1/11, 1/5)", "equivalent_wavevectors": 8, "frequency_cm-1": 66, "speed_km_per_s": 4.7, "lifetime_ps": 92, "percent_of_heat": 3.1}, {"branch": 3, "at": "q = (0, 0, 1/5)", "equivalent_wavevectors": 2, "frequency_cm-1": 69, "speed_km_per_s": 7.8, "lifetime_ps": 84, "percent_of_heat": 2.9}, {"branch": 1, "at": "q = (1/11, 0, 0)", "equivalent_wavevectors": 4, "frequency_cm-1": 42, "speed_km_per_s": 5.6, "lifetime_ps": 91, "percent_of_heat": 2.7}, {"branch": 3, "at": "q = (1/11, 1/11, 0)", "equivalent_wavevectors": 4, "frequency_cm-1": 98, "speed_km_per_s": 8.4, "lifetime_ps": 42, "percent_of_heat": 2.4}, {"branch": 2, "at": "q = (1/11, 0, 0)", "equivalent_wavevectors": 4, "frequency_cm-1": 46, "speed_km_per_s": 5.9, "lifetime_ps": 73, "percent_of_heat": 2.4}], "heat_capacity_weighted_anharmonic_linewidth_percent_of_frequency": 0.55, "cubic_forces_at_classical_thermal_displacements_percent_of_harmonic": 14, "four_phonon_percent_of_heat_carrying_phonons_scattering": 3, "tunnelling_percent_of_conductivity": 1}, "ground_state": {"method": "r²SCAN", "program": "dft", "energy_above_hull_meV_per_atom": 83, "magnetic_order": "none"}, "notes_on_the_results": {"notes": ["The conductivity would be 4% higher without four-phonon scattering, and 1% lower in the relaxation-time approximation.", "Our own correction for the longest sound waves, which phono3py's mesh samples poorly, gives 15% of the conductivity.", "By the fitted force constants, the lowest optical mode at Γ is 254 cm⁻¹, moving the atoms mostly perpendicular to c, with 48% of its kinetic energy on Zn, 39% on O and 12% on Be (11% on Be2); and the lowest mode of the waves that double the cell, at q = (1/2, 0, 1/2), is 149 cm⁻¹, moving the atoms mostly along c, with 84% of its kinetic energy on Zn and 12% on O. A mode can be low because its atoms are heavy, so these shares needn't show which atom is held most loosely.", "A separate calculation of its harmonic spectrum, by frozen waves, found no imaginary mode at its own wavevectors."]}, "run_times": {"this_property": ["Drawing of randomly displaced supercells: 2 s on 4 vCPUs (AMD EPYC).", "r²SCAN single point, 144 runs: from 6 s (24 atoms, 12 k-points) to 19 s (40 atoms, 12 k-points) on 4 vCPUs, summing to 25 min.", "r²SCAN DFPT permittivity and Born charges with their ground state (8 atoms, 128 k-points, further k-points of its own for the field's response): 10 s on 4 vCPUs (AMD EPYC).", "phono3py and FourPhonon, phonon Boltzmann transport with three-phonon scattering and randomly sampled four-phonon processes, after a fit of force constants to given forces (8 atoms, 1,210 three-phonon q-points): 3.1 min on 16 vCPUs (AMD EPYC).", "Together these used 2.5 vCPU-hours."]}}